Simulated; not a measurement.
{"formula": "Au2(SeO3)2(SeO4)", "space_group": "Cmc2_1", "property": "point defect", "of": {"defect": "Cd on Au's site"}, "method": {"name": "r²SCAN+rVV10 supercell at one k-point, searched from several starting structures in PBEsol, corrected for its size, and set against HSE06's band edges", "program": "VASP 6.6.1, with our DFT code for the band edges and the permittivity, and pydefect 0.10.1 for the correction", "known_error": "Twenty donors' levels were 0.15 eV from measured ones on average, but the seven deeper than 0.1 eV were 0.4 off and the worst 1.4; formation energies were 0.5 eV off for Schottky and Frenkel pairs, nearly all in halides, and a like calculation of neutral oxygen vacancies was 0.8 eV off."}, "notes": ["Charges from +1 to −1 were calculated, in a supercell of 90 atoms whose images lie 10.4 Å apart. There, at one mean-value k-point, away from Γ, VASP relaxed eleven defect structures with PBEsol, and then, with r²SCAN+rVV10, the best at each charge that the defect held. A relaxation stops, often at its first step in the second functional, once it is predicted to gain under 4 meV more in the first or 8 meV in the second, and that gain is counted. One that runs out of steps may have up to 50 meV left. The size correction (after Kumagai and Oba) uses a static permittivity of 4.3 to 8.4 by axis.", "The remaining notes are on the crystal's structure and ground state.", "In our tests on compounds of Rh, Ir, Pd, Pt or Au with oxygen or a halogen, the gap in r²SCAN+rVV10 was typically 30 to 50% narrower than HSE06's, which may itself be too wide."], "caution": "Some of these results are doubtful; see the notes after them.", "structure": {"cell": {"a": 16.738, "b": 6.293, "c": 8.269}, "sites": [["Au", "8b", 0.1597, 0.0324, 0], ["Se", "4a", 0, 0.1351, 0.6558], ["Se", "8b", 0.1605, 0.4587, 0.3785], ["O", "4a", 0, 0.2349, 0.476], ["O", "4a", 0, 0.2897, 0.8111], ["O", "8b", 0.0793, 0.0362, 0.1783], ["O", "8b", 0.1533, 0.3461, 0.0219], ["O", "8b", 0.1698, 0.2776, 0.535], ["O", "8b", 0.2402, 0.0287, 0.8212]], "relaxed_in": "r²SCAN+rVV10", "starting_structure": "a measured one from the Crystallography Open Database"}, "values": {"host_band_gap_eV": 2.67, "stable_charges": [0, -1], "further_charges_may_be_stable": true, "transition_levels": [{"charges": "0/-1", "above_valence_band_eV": 1.21, "below_conduction_band_eV": 1.45}], "formation_energy_with_fermi_level_at_valence_band_top_eV": {"0": 2.04, "-1": 3.25}, "formation_energy_with_fermi_level_in_mid_gap_eV": 1.92, "growth_for_these_energies": {"chemical_potentials_from_elements_at_0_K_eV": {"Cd": -3.82, "Au": -0.43}, "in_equilibrium_with": ["solid Au₂O₃ from the Materials Project", "solid Au₂(Se₂O₅)(SeO₃)₂ from the Materials Project", "solid CdSeO₄ from the Materials Project"]}, "unpaired_electrons": {"0": 1, "-1": 0}}, "ground_state": {"method": "r²SCAN+rVV10", "program": "our DFT code", "energy_above_hull_meV_per_atom": 8, "magnetic_order": "none"}, "notes_on_the_results": {"notes": ["Aligned by the mean electrostatic potential, HSE06's valence-band top lies 0.86 eV below r²SCAN+rVV10's, and its conduction-band bottom 0.47 eV above r²SCAN+rVV10's, whose gap is 1.34 eV with the supercell's settings. These values leave out spin–orbit coupling, which widens the ground state's gap by 0.08 eV. Unless it is said below, a deep level stays put while those edges move, so its depth changes by that edge's shift.", "At a charge of 0, with one unpaired electron and 54% of the atoms' spin on six O, it has 6 O at 2.13 to 2.55 Å, where Au had 4 O at 1.99 Å, and lies 0.6 Å off the site. At a charge of −1, it has 6 O at 2.14 to 2.56 Å, where Au had 4 O at 1.99 Å, and lies 0.6 Å off the site.", "By these energies the crystal can't form from O₂ at 1000 K and 1 bar (−1.10 eV for O), so, of the growths that its competing phases allow, the one that needs the least of that gas is taken, whether or not it is the best. These energies put the crystal 4 meV per atom above its competing phases of other formulas, which is within the functional's error, so it is taken as level with them, which narrows the chemical potentials' range or fixes them.", "The following capture's numbers are only for information, and aren't settled, since its level may in truth be shallow. At a charge of 0 the defect can capture an electron from the conduction-band bottom, which frees 1.45 eV. The atoms then move, by 1.8 amu^½ Å in mass-weighted distance, and give 0.19 eV to phonons, so the emission peaks at 1.26 eV. Of that relaxation, 0.12 eV is the correction for the cell's size, mostly for the ions' polarisation beyond it. The motion and its forces are only those within the cell. They relax too little within the cell for the phonons' energy to be told from noise, but by a classical estimate the band is 0.24 eV wide at half its height at 300 K. As it came, that energy is 64 meV, for a Huang–Rhys factor of 3.0, which is only for information. The two states' parabolas cross 2.0 eV up, which is the classical barrier to capture without light. Any error in HSE06's gap passes into these energies.", "The charge +1 would be stable if its energy weren't taken to move with the valence-band top from r²SCAN to HSE06. In our runs HSE06 gave about two thirds of such defects a positive charge, so any level near that band may be wrong, and +1 may be stable.", "With the Fermi level at the valence-band top, the formation energy is 3.16 eV at a charge of +1. By these runs that charge is never stable, and in a larger cell the defect may not keep it.", "The depth of the level (0/−1) is nearly all the valence-band top's move to HSE06's and the size correction, so it may in truth be shallow. Only the nearest neighbours are listed, so longer bonds may be left out. HSE06 often makes so wide a gap too narrow, by a few tenths of an eV or, in the widest, by over 2 eV, so levels may lie further from one edge or both than is given, and one just inside the true gap may be missed. The edges' error also passes into the formation energies of charged states, and of those with a shallow or localised carrier."]}, "run_times": {"this_property": ["Our DFT code, r²SCAN single point (30 atoms, 24 k-points): 29 s on 4 vCPUs (AMD EPYC).", "Our DFT code, r²SCAN single point (30 atoms, 96 k-points): 18 s on 16 vCPUs (AMD EPYC).", "Our DFT code, r²SCAN single point with band energies (30 atoms, 24 k-points, bands at 49 k-points): 26 s on 16 vCPUs (AMD EPYC).", "Our DFT code, r²SCAN single point with band energies, 2 runs (30 atoms): 30 s (24 k-points, bands at 8 k-points) and 31 s (48 k-points, bands at 4 k-points) on 4 vCPUs.", "Our DFT code, HSE06 single point (30 atoms, 48 k-points): 2.3 min on 32 vCPUs (AMD EPYC).", "Our DFT code, r²SCAN DFPT Γ-point phonons, permittivity and Born charges with their ground state (30 atoms, 48 k-points, further k-points of its own for the field's response): 12 s on one H100 GPU.", "pydefect, finite-size charge corrections, 21 runs: 2 to 4 s each on 4 vCPUs, summing to 49 s.", "Its runs, timed or not, include those on the perfect crystal, and any on an element, but not those behind its hull of competing phases."]}}